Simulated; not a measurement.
{"formula": "K2NaAlP2", "space_group": "Ibam", "property": "vacancy", "of": {"defect": "Na vacancy", "charge": 0}, "method": {"name": "r²SCAN+rVV10 supercell, relaxed in a fixed cell", "program": "dft", "known_error": "In 25 pure metals the vacancy's energy was 0.3 eV from the measured one on average and up to 1.1 eV off, and five vacancies other than O's in compounds with a gap were 0.2 to 1.1 eV too low; no alloy or metallic compound was checked, and of magnetic compounds only two oxides, whose O vacancies were 0.3 and 0.9 eV too high."}, "notes": ["It is in a supercell of 60 atoms that repeats every 12.3 Å.", "In the compound the chemical potential of Na is at most its element's, and wherever it is lower, the vacancy costs less by as much.", "This functional tends to spread holes that may really be localised, with a distortion and a deep level, and no starting structure was made to localise a single one.", "Only the neutral defect was calculated, though in a crystal with a gap a charged one may cost less.", "The remaining notes are on the crystal's structure and ground state.", "The gap in r²SCAN+rVV10 is typically 20 to 30% too narrow, by our tests."], "structure": {"cell": {"a": 6.558, "b": 14.485, "c": 6.253}, "sites": [["K", "8j", 0.2361, 0.1764, 0], ["Na", "4a", 0, 0, 0.25], ["Al", "4b", 0.5, 0, 0.25], ["P", "8j", 0.1989, 0.4079, 0]], "relaxed_in": "r²SCAN+rVV10", "starting_structure": "a calculated one from the Materials Project"}, "values": {"formation_energy_with_its_atom_put_in_its_element_eV": 1.72, "the_same_with_no_atom_moved_eV": 1.95, "element_as": "bcc Na (space group Im-3m)", "change_of_net_moment_muB": null}, "ground_state": {"method": "r²SCAN+rVV10", "program": "dft", "energy_above_hull_meV_per_atom": 0, "magnetic_order": "none"}, "notes_on_the_results": {"notes": ["Relaxing moves the nearest atoms: 4 P by 0.05 Å outwards; 2 Na by 0.12 Å inwards; 2 Al by 0.02 Å outwards; 4 K by 0.25 Å inwards.", "It has no moment in this cell, where both spins share an odd number of electrons equally, though a lone vacancy would have at least one unpaired. The crystal's gap in r²SCAN+rVV10 is 2.13 eV, and the vacancy leaves 1.0 holes in the valence band or near it.", "A learned potential (PET-OMat) gave DFT its first guess, and found no other low minimum by pushing the atoms around this vacancy."]}, "run_times": {"this_property": ["The learned potential PET-OMat, relaxations of a supercell with a vacancy (59 atoms, 1 defect position): 39 s on 16 vCPUs (AMD EPYC).", "r²SCAN+rVV10 relaxation in a fixed cell, 3 runs (4 k-points): from 15 s (59 atoms, spin-polarised, 3 steps) to 21 s (59 atoms, 4 steps) on 16 vCPUs, summing to 56 s.", "r²SCAN+rVV10 single point, 5 runs (59 atoms, spin-polarised): from 23 s (4 k-points) to 2.2 min (16 k-points) on 16 vCPUs (Intel Xeon), summing to 5.1 min.", "r²SCAN+rVV10 single point, 2 runs (12 atoms): 18 s (20 k-points) and 33 s (80 k-points) on 4 vCPUs (Intel Xeon).", "Together these used 1.8 vCPU-hours.", "Its runs, timed or not, include those on the perfect crystal, but not any shared ones behind its element's energy."]}}